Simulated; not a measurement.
{"formula": "Sc2SnP", "space_group": "Cmcm", "property": "Mössbauer parameters", "of": {"nucleus": "119Sn"}, "method": {"name": "r²SCAN", "program": "dft", "known_error": "In our tests its isomer shifts missed 27 measured ones by 0.12 mm/s on average, and its splittings were typically a quarter off, and too large for tin(II)."}, "notes": ["The parameters are for atoms at rest. Velocities are for the γ ray of 23.87 keV. The splitting has the sign of eQVzz, for the excited level's tabulated quadrupole moment Q of −132 mb (Stone, IAEA, INDC(NDS)-0833, 2021).", "The isomer shift is against CaSnO₃ or SnO₂, from the density at the nucleus by a straight line that is fitted to the measured shifts of 27 sites. How well it ranks similar crystals hasn't been tested.", "Spin–orbit coupling is left out, which can move the gradients at and beside Sn. In our tests it moved some heavy elements' by next to nothing, and Bi's in Bi₂Se₃ by over half.", "Where the asymmetry is near 1, the signs and Vzz's axis say little."], "caution": "The crystal's structure or ground state is in some doubt; see the notes after the results.", "structure": {"cell": {"a": 4.021, "b": 21.496, "c": 3.972}, "sites": [["Sc", "4c", 0, 0.0706, 0.25], ["Sc", "4c", 0, 0.308, 0.25], ["Sn", "4c", 0, 0.45, 0.25], ["P", "4c", 0, 0.1891, 0.25]], "relaxed_in": "r²SCAN", "starting_structure": "a guess, made by putting other elements into a known structure and scaling its cell"}, "values": {"sites": {"Sn": {"isomer_shift_mm_per_s": 1.93, "quadrupole_splitting_mm_per_s": 1.44, "Vzz_1e21_V_per_m2": 15.2, "asymmetry": 0.98}}}, "ground_state": {"method": "r²SCAN", "program": "dft", "energy_above_hull_meV_per_atom": 77, "magnetic_order": "none"}, "notes_on_the_results": {"notes": ["At Sn the asymmetry is so near 1 that the quadrupole splitting and Vzz have no sign.", "By Löwdin's projections, Sn's valence shell holds 1.40 s and 3.18 p electrons, of which the p orbital along the axis of Vzz holds 1.20 electrons, and the two across it 0.99 each on average. These counts move charge from anions to cations, so they compare only between sites with like neighbours, and to about 0.03 electron. In our tests such counts followed large changes of a gradient, but not always those of about 10%. In a few test crystals an s electron was worth about +3.6 mm/s of shift, and a p electron −0.4.", "The remaining notes are on the crystal's structure and ground state.", "Another structure of this formula, one from Alexandria in space group R-3m, lies 46 meV per atom below the crystal."]}, "run_times": {"this_property": ["r²SCAN single point with electric field gradients, 2 runs (8 atoms): 11 s (1,024 k-points) and 32 s (2,240 k-points) on 16 vCPUs (Intel Xeon).", "r²SCAN single point (8 atoms, 528 k-points): 35 s on 4 vCPUs (Intel Xeon).", "Together these used 14 vCPU-minutes."]}}